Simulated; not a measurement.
{"formula": "Mg2NiZn", "space_group": "Imm2", "property": "plasma frequency and Fermi velocity", "method": {"name": "r²SCAN", "program": "The DFT code and BoltzTraP2 26.3.1", "known_error": "In our tests on 28 metals, its plasma frequencies missed the measured ones by 13% in the median and were mostly too high, most of all in the magnets Fe and FeSn, at 1.7 and 2.6 times the measured."}, "notes": ["BoltzTraP2 interpolated the bands from 914 irreducible k-points. The sums over the Fermi surface are at 300 K, without spin–orbit coupling. The plasma frequency is Drude's, unscreened. All electrons are taken to have one mean free path λ, which isn't calculated. Correlations that make electrons heavier are left out."], "structure": {"cell": {"a": 3.136, "b": 4.419, "c": 8.98}, "sites": [["Mg", "2a", 0, 0, 0], ["Mg", "2b", 0, 0.5, 0.2148], ["Ni", "2a", 0, 0, 0.4752], ["Zn", "2b", 0, 0.5, 0.7716]], "relaxed_in": "r²SCAN", "starting_structure": "a calculated one from the Alexandria database"}, "values": {"plasma_frequency_eV": 5.56, "rms_fermi_velocity_1e5_m_per_s": 7.02, "resistivity_times_mean_free_path_1e-16_ohm_m2": 11.5, "lowest_plasma_frequency_eV": 5.2, "highest_plasma_frequency_eV": 5.96, "resistivity_times_mean_free_path_along_best_axis_1e-16_ohm_m2": 10.6, "resistivity_times_mean_free_path_along_worst_axis_1e-16_ohm_m2": 12.8}, "ground_state": {"method": "r²SCAN", "program": "dft", "energy_above_hull_meV_per_atom": 76, "magnetic_order": "none"}, "notes_on_the_results": {"notes": ["The plasma frequency is 5.96 eV along b, 5.50 along a and 5.20 along c, with a root mean square of 5.56. On their own k-mesh, these sums have 0.37 states per eV and atom at the Fermi level.", "The resistivity times λ is 10.6 × 10⁻¹⁶ Ω m² along b, 11.3 along a and 12.8 along c, with a harmonic mean of 11.5.", "The remaining notes are on the crystal's structure and ground state.", "The crystal's relaxation began in space group Cm with 4 atoms in the primitive cell, and ended within 0.03 Å of the higher symmetry of space group Imm2."]}, "run_times": {"this_property": ["r²SCAN single point with band energies, 2 runs (4 atoms, 800 k-points): 24 s (bands at 352 k-points) and 24 s (bands at 320 k-points) on 4 vCPUs (AMD EPYC).", "r²SCAN single point with band energies (4 atoms, 800 k-points, bands at 914 k-points): 10 s on 16 vCPUs (AMD EPYC).", "BoltzTraP2, band interpolation and Boltzmann transport, 2 runs (4 atoms, 3 bands): 9 s (352 irreducible k-points) and 10 s (914 irreducible k-points) on 4 vCPUs (Intel Xeon).", "Together these used 7.1 vCPU-minutes."]}}